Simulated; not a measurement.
{"formula": "ScHfZr2N", "space_group": "P4/mmm", "property": "Bader charges", "method": {"name": "r²SCAN, with Bader's analysis of the density", "program": "our DFT code", "known_error": "In our tests on over 100 crystals, our DFT code's and VASP's mean charges of an element differed by 0.01 e in the median, and by about 0.3 e at most, in perchlorates, where our DFT code's match a calculation with all the electrons."}, "notes": ["A Bader charge is not an oxidation state: in a salt it's usually smaller, and in an alloy it also counts how the atoms share the space.", "Our own script averages the atoms' charges, and gives any maximum of the density on a bond between two like atoms of a non-metal or metalloid to those atoms.", "Electrons between the atoms, as in an electride, count as an atom's unless the density has a maximum there.", "The values leave out spin–orbit coupling."], "structure": {"cell": {"a": 4.614, "c": 4.423}, "sites": [["Sc", "1a", 0, 0, 0], ["Hf", "1c", 0.5, 0.5, 0], ["Zr", "2e", 0, 0.5, 0.5], ["N", "1d", 0.5, 0.5, 0.5]], "relaxed_in": "r²SCAN", "starting_structure": "a calculated one from the Alexandria database"}, "values": {"mean_charges_e": {"Sc": 1.2, "Hf": 0.09, "Zr": 0.45, "N": -2.19}, "mean_basin_volumes_Å3": {"Sc": 13.2, "Hf": 24.2, "Zr": 21.7, "N": 13.4}}, "ground_state": {"method": "r²SCAN", "program": "our DFT code", "energy_above_hull_meV_per_atom": 135, "magnetic_order": "none"}, "run_times": {"this_property": ["Our DFT code, r²SCAN single point with Bader charges (5 atoms, 896 k-points): 18 s on 4 vCPUs (Intel Xeon)."]}}